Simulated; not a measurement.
{"formula": "Cu2InAlTe4", "space_group": "I-4", "property": "point defect", "of": {"defect": "Al vacancy"}, "method": {"name": "r²SCAN+rVV10 supercell at one k-point, searched from several starting structures in PBEsol, corrected for its size, and set against HSE06's band edges", "program": "VASP 6.6.1, with our DFT code for the band edges and the permittivity, and pydefect 0.10.1 for the correction", "known_error": "This sort of defect wasn't checked systematically, but donors' levels deeper than 0.1 eV were 0.4 eV from measured ones on average, and anion vacancies' 0.6 eV; formation energies were 0.5 eV off for Schottky and Frenkel pairs, nearly all in halides, and a like calculation of neutral oxygen vacancies was 0.8 eV off."}, "notes": ["Charges from +1 to −3 were calculated, in a supercell of 48 atoms whose images lie 11.4 Å apart. There, at one mean-value k-point, away from Γ, VASP relaxed 26 defect structures with PBEsol, and then, with r²SCAN+rVV10, the best at each charge that the defect held. A relaxation stops, often at its first step in the second functional, once it is predicted to gain under 4 meV more in the first or 8 meV in the second, and that gain is counted. One that runs out of steps may have up to 50 meV left. The size correction (after Kumagai and Oba) uses a static permittivity of 11.6 to 11.9 by axis.", "At a charge of −1 or above, the vacancy's holes can bond the anions around it in many ways. So further starting structures brought those anions together, or moved one towards the empty site. The most promising new structures, if any, were also relaxed in r²SCAN+rVV10, and count where it finds them clearly lower. A still lower one isn't ruled out.", "The remaining notes are on the crystal's structure and ground state.", "r²SCAN+rVV10 puts Cu's and Ag's filled d levels too high, so such a compound's gap is typically 0.6 to 1.1 eV too narrow, and can close.", "With spin–orbit coupling a gap in r²SCAN+rVV10 is usually too narrow, so it needn't be nearer the real one than the gap without."], "caution": "Some of these results are doubtful; see the notes after them.", "structure": {"cell": {"a": 6.106, "c": 12.182}, "sites": [["Cu", "2a", 0, 0, 0], ["Cu", "2c", 0, 0.5, 0.25], ["In", "2b", 0, 0, 0.5], ["Al", "2d", 0, 0.5, 0.75], ["Te", "8g", 0.2286, 0.2372, 0.1303]], "relaxed_in": "r²SCAN+rVV10", "starting_structure": "a calculated one, made by putting other elements into a structure from the Materials Project or the Crystallography Open Database and relaxing it with the learned potential PET-OMat"}, "values": {"host_band_gap_eV": 1.55, "stable_charges": [0, -1, -2, -3], "transition_levels": [{"charges": "0/-1", "above_valence_band_eV": 0.1, "below_conduction_band_eV": 1.45, "kind": "probably a shallow acceptor"}, {"charges": "-1/-2", "above_valence_band_eV": 0.42, "below_conduction_band_eV": 1.12}, {"charges": "-2/-3", "above_valence_band_eV": 0.78, "below_conduction_band_eV": 0.77}], "formation_energy_with_fermi_level_at_valence_band_top_eV": {"0": 2.09, "-1": 2.19, "-2": 2.61, "-3": 3.38}, "formation_energy_with_fermi_level_in_mid_gap_eV": 1.06, "growth_for_these_energies": {"favours_the_defect": "most", "chemical_potentials_from_elements_at_0_K_eV": {"Al": -1.45}, "in_equilibrium_with": ["elemental Te", "solid CuAlTe₂ from the Materials Project", "solid CuTe from the Materials Project"]}, "opposite_growth": {"chemical_potentials_from_elements_at_0_K_eV": {"Al": -0.71}, "in_equilibrium_with": ["solid CuAlTe₂ from the Materials Project", "solid CuInTe₂ from the Materials Project", "solid Cu₁₀Al₃ (structure by analogy)", "solid InTe (structure by analogy)"], "adds_to_formation_energy_eV": 0.74}, "unpaired_electrons": {"0": 1, "-1": 0, "-2": 1, "-3": 0}}, "ground_state": {"method": "r²SCAN+rVV10", "program": "our DFT code", "energy_above_hull_meV_per_atom": 2, "magnetic_order": "none"}, "notes_on_the_results": {"notes": ["Aligned by the mean electrostatic potential, HSE06's valence-band top lies 0.43 eV below r²SCAN+rVV10's, and its conduction-band bottom 0.13 eV above r²SCAN+rVV10's, whose gap is 0.99 eV with the supercell's settings. These values leave out spin–orbit coupling, which narrows the ground state's gap by 0.18 eV. Unless it is said below, a deep level stays put while those edges move, so its depth changes by that edge's shift.", "At a charge of 0, −1 and −2 the hole has a wide orbital made of the band's own states, so that hole's energy is counted from the valence-band top, and moves with it from r²SCAN to HSE06.", "At a charge of −3, its 4 nearest Te (at first 2.64 Å away) move about 0.2 Å inwards. At a charge of −2, with one unpaired electron and 39% of the atoms' spin on two Te and three Cu, its 4 nearest Te (at first 2.64 Å away) move about 0.2 Å inwards. At a charge of −1, its 4 nearest Te (at first 2.64 Å away) move about 0.15 Å inwards. At a charge of 0, with one unpaired electron and 43% of the atoms' spin on two Te and three Cu, its 4 nearest Te (at first 2.64 Å away) move about 0.15 Å inwards.", "These energies put the crystal 2 meV per atom above its competing phases of other formulas, which is within the functional's error, so it is taken as level with them, which narrows the chemical potentials' range or fixes them.", "The following capture's numbers are only for information, and aren't settled, since a carrier has a wide orbital, which so small a cell confines. At a charge of −3 the defect can capture a hole from the valence-band top, which frees 0.78 eV. The atoms then move, by 1.1 amu^½ Å in mass-weighted distance, and give 0.03 eV to phonons, so the emission peaks at 0.74 eV. They relax too little within the cell for the phonons' energy to be told from noise, but by a classical estimate the band is 0.10 eV wide at half its height at 300 K. As it came, that energy is 20 meV, for a Huang–Rhys factor of 1.7, which is only for information. The two states' parabolas cross 4.0 eV up, which is the classical barrier to capture without light. Any error in HSE06's gap passes into these energies.", "With the Fermi level at the valence-band top, the formation energy is 2.29 eV at a charge of +1. By these runs that charge is never stable, and in a larger cell the defect may not keep it.", "With the Fermi level less than 0.42 eV below the conduction-band bottom its energy is below zero, so it would form until it had pushed the Fermi level back.", "The level (0/−1) is probably shallow, since nearly all of its depth is the correction for the cell's size. The size correction reaches 1.8 eV, so the energy at a charge of −3 is less sure."]}, "run_times": {"this_property": ["Our DFT code, r²SCAN single point, 2 runs (8 atoms): 8 s (4×4×4 k-mesh) and 15 s (200 k-points) on 4 vCPUs (AMD EPYC).", "Our DFT code, r²SCAN single point with band energies, 3 runs (8 atoms): from 12 s (4×4×4 k-mesh, bands at 23 k-points) to 22 s (4×4×4 k-mesh, bands at 62 k-points) on 4 vCPUs (AMD EPYC), summing to 46 s.", "Our DFT code, HSE06 single point with band energies (8 atoms, 75 k-points, bands at 2 k-points): 67 s on 16 vCPUs (AMD EPYC).", "Our DFT code, r²SCAN DFPT Γ-point phonons, permittivity and Born charges with their ground state (8 atoms, 5×5×5 k-mesh, 7×7×7 k-mesh for the density and further k-points of its own for the field's response): 89 s on 16 vCPUs (AMD EPYC).", "pydefect, finite-size charge corrections, 28 runs: 2 to 3 s each on 4 vCPUs, summing to 59 s.", "Its runs, timed or not, include those on the perfect crystal, and any on an element, but not those behind its hull of competing phases."]}}